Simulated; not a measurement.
{"material": "LaGe on InGaAs₂(001)", "family": "metallic compounds on III–V and II–VI semiconductors", "design": {"semiconductor": "InGaAs2", "face": "(001)", "contact": "LaGe"}, "name": "LaGe on InGaAs₂(001)", "semiconductor": "InGaAs2", "semiconductor_face": "(001)", "contact": "LaGe", "contact_structure": "relaxed from COD 7222537", "contact_space_group": "Cmcm", "spin": "none, so any magnetic order is left out", "terminating_element": null, "segregated_element": null, "method": "Periodic cells of alternating semiconductor and contact, each with two interfaces and its own orientation of the contact, which takes the strain. The learned potential PET-MAD chose each cell's endings and arrangement. Our DFT code then relaxed all but the semiconductor's middle in r²SCAN (PAW, 480 eV). A barrier joins r²SCAN's Fermi level to the bulk's HSE06 band edges through the electrostatic potential in that middle, with spin–orbit coupling in the valence edge. It and the interface energy are means of the cell's two interfaces. The interface energy is against the bulk semiconductor and the strained contact, whose strain energy is the learned potential's, at the chemical potentials given, which are in the middle of any range that is left free, and against the pure element for any added atoms. That with no reservoir has each cell at the potentials that favour it least, of those that the two crystals allow with the difference between the two mixed elements held as given. A relaxation has settled once its forces are under 0.12 eV/Å and the next step promises under 0.03 eV, or once they are under 0.35 eV/Å and two steps have gained under 0.03 eV.", "check_against_measurements": {"summary": "This method failed its comparison with measurements on such contacts. Against 47 published barriers of cleanly laid contacts on III–V crystals, nearly all pure metals and two on an antimony-covered face, it was 0.30 eV off (root mean square), and 0.19 eV too low on average. The difference between two contacts on one crystal was 0.22 eV off, which is worse than the 0.17 eV of predicting none, though the difference between two semiconductors under one metal did beat that. These compounds, the ordered alloys and interface energies are unchecked. So these values are this method's, and aren't known to be a real contact's.", "properties": {}}, "notes": ["arsenic's chemical potential is against its layers as r²SCAN relaxed them, which lie much further apart than in grey arsenic", "every interface is clean and at 0 K; the search lets the outer 3 to 4 Å of each crystal mix, which for a reactive metal can take up most or all of the contact, as that may be only 11 Å thick", "the search is short and can miss the lowest arrangement, and the barriers have no image lowering or band bending", "the k-mesh is shifted to leave out the zone's centre, so states at a band's very edge aren't sampled; a negative barrier means that the Fermi level lies in the band, and its size is rough", "VASP supplied the band edges' small steps from the k-mesh to the true extrema, and the spin–orbit shift", "the two mixed elements' chemical potentials differ as the energies of formation of InAs and GaAs do, or as nearly as the contact allows", "InGaAs₂ is an ordered crystal, which stands for the alloy with equal parts"], "caution": "Some of these results are doubtful; see the notes after them.", "electron_barrier_eV": -0.14, "hole_barrier_eV": 0.65, "hse06_band_gap_eV": 0.52, "interface_energy_J_per_m2": -0.42, "interface_energy_with_no_reservoir_J_per_m2": 0.49, "values_are": "means over the cells", "cells_without_a_result": 0, "barrier_standard_error_eV": 0.21, "barrier_standard_error_is": "from the difference between a cell's two interfaces", "chemical_potentials_against_the_elements_eV": {"In": -0.36, "Ga": -0.49, "As": -0.36, "La": -0.95, "Ge": -0.95}, "cells": [{"contact_face": "(001)", "contact_strains_percent": [-4.5, -5.3], "area_angstrom2": 86.3, "formula": "As46Ga20Ge24In20La32", "electron_barrier_eV": -0.14, "hole_barrier_eV": 0.65, "interface_energy_J_per_m2": -0.42, "rough_electron_barriers_at_the_semiconductors_upper_and_lower_faces_from_the_field_in_its_middle_eV": [-0.35, 0.08], "k_mesh": [4, 4, 1], "largest_force_eV_per_angstrom": 0.056, "relaxation_settled": true, "thickest_mixed_layer_angstrom": 5.7, "contact_atoms": 56, "contact_atoms_over_3.6_angstrom_from_the_semiconductors": 32, "structure_from_the_learned_potential": {"lattice_angstrom": [[4.154, 8.308, 0.0], [-8.308, 4.154, 0.0], [-4.012, -1.805, 43.178]], "species": ["Ge", "Ge", "Ge", "As", "Ge", "Ge", "Ge", "La", "La", "La", "La", "As", "La", "As", "As", "As", "As", "In", "In", "In", "In", "In", "La", "As", "As", "As", "As", "As", "Ga", "Ga", "Ga", "Ga", "Ga", "As", "As", "As", "As", "As", "In", "In", "In", "In", "In", "As", "As", "As", "As", "As", "Ga", "Ga", "Ga", "Ga", "Ga", "As", "As", "As", "As", "As", "In", "In", "In", "In", "In", "As", "As", "As", "As", "As", "Ga", "Ga", "Ga", "Ga", "Ga", "As", "As", "As", "As", "As", "In", "In", "In", "In", "In", "As", "As", "As", "As", "As", "Ga", "Ga", "Ga", "La", "Ga", "Ga", "La", "As", "As", "As", "As", "As", "La", "La", "La", "La", "La", "La", "Ge", "Ge", "Ge", "Ge", "Ge", "Ge", "La", "La", "La", "La", "La", "La", "Ge", "Ge", "Ge", "Ge", "Ge", "Ge", "La", "La", "La", "La", "La", "La", "Ge", "Ge", "Ge", "Ge", "Ge", "Ge", "La", "La", "La", "La", "La", "La"], "cartesian_positions_angstrom": [[-3.056, 2.405, -16.415], [-3.139, 9.846, -16.352], [0.941, 4.136, -16.077], [-4.435, 4.831, -15.654], [-6.693, 5.855, -15.517], [1.739, 8.349, -15.525], [-2.489, 7.585, -15.474], [-4.713, 2.236, -13.904], [-4.704, 10.4, -13.664], [-0.385, 6.205, -13.682], [-0.508, 2.127, -13.468], [1.516, 8.394, -13.058], [-4.565, 6.227, -13.088], [-2.503, 8.394, -13.116], [-2.47, 4.156, -12.77], [-6.708, 4.071, -12.133], [1.677, 4.289, -12.038], [-6.477, 6.227, -10.283], [-2.139, 10.374, -10.3], [1.945, 6.322, -10.171], [2.171, 9.233, -10.411], [-1.843, 7.468, -10.546], [-1.929, 4.194, -9.875], [-4.108, 6.269, -8.983], [0.082, 10.44, -8.815], [-0.108, 2.074, -8.562], [-0.121, 6.227, -8.554], [-4.191, 10.355, -8.659], [-4.196, 4.198, -7.375], [-4.117, 8.271, -7.375], [-0.021, -0.069, -7.255], [0.055, 4.173, -7.123], [-0.015, 8.394, -7.29], [-6.22, 4.16, -5.949], [2.165, 4.135, -5.912], [2.056, 8.314, -5.923], [-2.12, 4.162, -5.937], [-2.086, 8.312, -5.944], [-2.077, 10.385, -4.323], [-6.231, 6.231, -4.323], [2.077, 6.231, -4.323], [-2.077, 2.077, -4.323], [-2.077, 6.231, -4.323], [-4.154, 2.077, -2.726], [-4.154, 6.231, -2.726], [-4.154, 10.385, -2.726], [0.0, 2.077, -2.726], [0.0, 6.231, -2.726], [-4.154, 4.154, -1.363], [-4.154, 8.308, -1.363], [0.0, 0.0, -1.363], [0.0, 4.154, -1.363], [0.0, 8.308, -1.363], [-6.231, 4.154, 0.0], [2.077, 4.154, 0.0], [2.077, 8.308, 0.0], [-2.077, 4.154, 0.0], [-2.077, 8.308, 0.0], [-2.077, 10.385, 1.597], [-6.231, 6.231, 1.597], [2.077, 6.231, 1.597], [-2.077, 2.077, 1.597], [-2.077, 6.231, 1.597], [-4.154, 2.077, 3.195], [-4.154, 6.231, 3.195], [-4.154, 10.385, 3.195], [0.0, 2.077, 3.195], [0.0, 6.231, 3.195], [-4.154, 4.154, 4.557], [-4.154, 8.308, 4.557], [0.0, 0.0, 4.557], [0.0, 4.154, 4.557], [0.0, 8.308, 4.557], [-6.236, 4.145, 5.919], [2.08, 4.096, 5.948], [2.081, 8.379, 5.92], [-2.06, 4.164, 5.976], [-2.088, 8.25, 5.923], [2.128, 6.251, 7.396], [-2.182, 10.343, 7.451], [-1.946, 2.12, 7.602], [-6.274, 6.163, 7.582], [-1.99, 6.229, 7.593], [-4.263, 2.136, 9.029], [-4.209, 10.564, 9.138], [0.174, 6.275, 9.211], [-4.126, 6.249, 9.243], [0.107, 2.051, 9.423], [-4.763, 8.487, 10.338], [1.004, 4.193, 10.42], [-4.857, 4.061, 10.507], [1.997, 8.487, 10.652], [-7.351, 4.039, 11.0], [-0.795, 9.309, 11.226], [-1.924, 6.166, 11.308], [-3.319, 2.918, 12.25], [-3.131, 8.951, 12.249], [0.172, 4.552, 12.658], [-6.382, 5.486, 13.544], [1.889, 7.92, 13.637], [-5.209, 8.059, 14.241], [-0.894, 2.341, 14.282], [-3.709, 11.416, 14.294], [-0.752, 9.223, 14.316], [-3.851, 4.555, 14.714], [0.217, 5.97, 15.061], [-2.452, 6.934, 15.949], [-6.485, 5.44, 16.096], [1.894, 8.255, 16.174], [-3.182, 9.274, 16.438], [-3.133, 2.32, 16.553], [1.018, 3.644, 16.673], [2.652, 5.917, 18.251], [-5.744, 3.116, 18.183], [-1.598, 4.53, 18.289], [-4.604, 6.852, 18.187], [-0.541, 8.264, 18.206], [-0.474, 1.296, 18.219], [-3.133, 2.324, 19.858], [1.03, 3.679, 19.825], [-3.134, 9.226, 19.913], [1.82, 8.224, 20.321], [-6.472, 5.425, 20.26], [-2.31, 6.81, 20.414], [-3.95, 4.538, 21.904], [0.332, 5.944, 21.845], [-3.857, 11.525, 21.898], [-5.001, 7.838, 21.932], [-0.824, 9.315, 21.948], [-0.842, 2.381, 21.949], [1.856, 8.25, 23.365], [-6.497, 5.35, 23.535], [-2.266, 6.722, 23.332], [-3.191, 2.296, 24.188], [1.043, 3.655, 24.112], [-3.055, 9.134, 24.114], [2.636, 5.998, 25.294], [-5.79, 3.175, 25.75], [-1.599, 4.556, 25.488], [-4.569, 6.638, 25.526], [-0.34, 7.974, 25.52], [-0.479, 1.301, 25.658]]}, "structure_relaxed_in_r2scan": {"lattice_angstrom": [[4.154, 8.308, 0.0], [-8.308, 4.154, 0.0], [-3.933, -1.774, 43.218]], "species": ["Ge", "Ge", "Ge", "As", "Ge", "Ge", "Ge", "La", "La", "La", "La", "As", "La", "As", "As", "As", "As", "In", "In", "In", "In", "In", "La", "As", "As", "As", "As", "As", "Ga", "Ga", "Ga", "Ga", "Ga", "As", "As", "As", "As", "As", "In", "In", "In", "In", "In", "As", "As", "As", "As", "As", "Ga", "Ga", "Ga", "Ga", "Ga", "As", "As", "As", "As", "As", "In", "In", "In", "In", "In", "As", "As", "As", "As", "As", "Ga", "Ga", "Ga", "Ga", "Ga", "As", "As", "As", "As", "As", "In", "In", "In", "In", "In", "As", "As", "As", "As", "As", "Ga", "Ga", "Ga", "La", "Ga", "Ga", "La", "As", "As", "As", "As", "As", "La", "La", "La", "La", "La", "La", "Ge", "Ge", "Ge", "Ge", "Ge", "Ge", "La", "La", "La", "La", "La", "La", "Ge", "Ge", "Ge", "Ge", "Ge", "Ge", "La", "La", "La", "La", "La", "La", "Ge", "Ge", "Ge", "Ge", "Ge", "Ge", "La", "La", "La", "La", "La", "La"], "cartesian_positions_angstrom": [[-3.169, 2.403, -16.531], [-3.232, 9.767, -16.382], [0.828, 4.108, -16.226], [-4.477, 4.895, -15.713], [-6.761, 5.852, -15.541], [1.716, 8.372, -15.575], [-2.526, 7.528, -15.543], [-4.783, 2.317, -13.97], [-4.762, 10.509, -13.642], [-0.456, 6.167, -13.723], [-0.552, 2.111, -13.407], [1.378, 8.447, -13.14], [-4.645, 6.257, -13.117], [-2.596, 8.444, -13.238], [-2.552, 4.176, -12.855], [-6.763, 4.077, -12.081], [1.587, 4.314, -11.981], [-6.473, 6.227, -10.208], [-2.142, 10.303, -10.314], [1.9, 6.404, -10.156], [2.22, 9.277, -10.512], [-1.696, 7.448, -10.735], [-1.805, 4.216, -9.987], [-4.058, 6.248, -8.968], [0.109, 10.429, -8.816], [-0.113, 2.098, -8.488], [-0.116, 6.202, -8.466], [-4.196, 10.357, -8.651], [-4.175, 4.18, -7.392], [-4.089, 8.258, -7.391], [0.003, -0.059, -7.244], [0.092, 4.171, -7.067], [0.009, 8.385, -7.29], [-6.203, 4.156, -5.94], [2.216, 4.137, -5.884], [2.071, 8.318, -5.907], [-2.114, 4.16, -5.911], [-2.068, 8.309, -5.933], [-2.077, 10.385, -4.323], [-6.231, 6.231, -4.323], [2.077, 6.231, -4.323], [-2.077, 2.077, -4.323], [-2.077, 6.231, -4.323], [-4.154, 2.077, -2.726], [-4.154, 6.231, -2.726], [-4.154, 10.385, -2.726], [0.0, 2.077, -2.726], [0.0, 6.231, -2.726], [-4.154, 4.154, -1.363], [-4.154, 8.308, -1.363], [0.0, 0.0, -1.363], [0.0, 4.154, -1.363], [0.0, 8.308, -1.363], [-6.231, 4.154, 0.0], [2.077, 4.154, 0.0], [2.077, 8.308, 0.0], [-2.077, 4.154, 0.0], [-2.077, 8.308, 0.0], [-2.077, 10.385, 1.597], [-6.231, 6.231, 1.597], [2.077, 6.231, 1.597], [-2.077, 2.077, 1.597], [-2.077, 6.231, 1.597], [-4.154, 2.077, 3.195], [-4.154, 6.231, 3.195], [-4.154, 10.385, 3.195], [0.0, 2.077, 3.195], [0.0, 6.231, 3.195], [-4.154, 4.154, 4.557], [-4.154, 8.308, 4.557], [0.0, 0.0, 4.557], [0.0, 4.154, 4.557], [0.0, 8.308, 4.557], [-6.232, 4.136, 5.905], [2.076, 4.101, 5.938], [2.073, 8.387, 5.919], [-2.062, 4.164, 5.957], [-2.087, 8.245, 5.91], [2.096, 6.257, 7.408], [-2.189, 10.331, 7.447], [-1.965, 2.133, 7.607], [-6.248, 6.156, 7.567], [-1.99, 6.221, 7.59], [-4.278, 2.119, 9.028], [-4.216, 10.6, 9.102], [0.131, 6.284, 9.226], [-4.116, 6.24, 9.223], [0.111, 2.031, 9.366], [-4.745, 8.492, 10.264], [1.023, 4.173, 10.342], [-4.871, 4.062, 10.484], [2.006, 8.445, 10.679], [-7.364, 4.117, 11.018], [-0.806, 9.256, 11.214], [-1.952, 6.048, 11.422], [-3.322, 3.008, 12.253], [-3.15, 8.902, 12.214], [0.347, 4.6, 12.631], [-6.39, 5.487, 13.536], [1.9, 7.975, 13.642], [-5.205, 8.06, 14.296], [-0.932, 2.421, 14.244], [-3.695, 11.395, 14.246], [-0.735, 9.251, 14.326], [-3.894, 4.543, 14.837], [0.241, 5.94, 15.103], [-2.429, 6.942, 15.919], [-6.51, 5.484, 16.097], [1.86, 8.261, 16.178], [-3.155, 9.299, 16.407], [-3.105, 2.326, 16.581], [1.022, 3.688, 16.837], [2.7, 5.971, 18.291], [-5.747, 3.116, 18.224], [-1.646, 4.598, 18.351], [-4.551, 6.788, 18.198], [-0.516, 8.186, 18.211], [-0.465, 1.23, 18.229], [-3.11, 2.335, 19.833], [1.028, 3.676, 19.71], [-3.124, 9.227, 19.924], [1.825, 8.211, 20.341], [-6.453, 5.395, 20.224], [-2.304, 6.826, 20.506], [-3.967, 4.517, 21.865], [0.37, 5.915, 21.791], [-3.831, 11.504, 21.894], [-5.027, 7.855, 21.91], [-0.817, 9.336, 21.936], [-0.831, 2.418, 21.918], [1.873, 8.244, 23.323], [-6.518, 5.334, 23.537], [-2.262, 6.69, 23.29], [-3.169, 2.308, 24.166], [1.062, 3.662, 24.117], [-3.085, 9.131, 24.089], [2.616, 6.022, 25.318], [-5.813, 3.165, 25.718], [-1.579, 4.586, 25.449], [-4.553, 6.601, 25.509], [-0.332, 7.986, 25.518], [-0.486, 1.317, 25.634]]}}], "notes_on_the_results": {"notes": ["in cell 1 the two interfaces together are rich in the semiconductor's anions, as the search could choose among a face's endings and add atoms; a real contact with fewer to draw on could have another barrier", "at electron barriers under 0.17 eV the Fermi level is inside r²SCAN's own conduction band, whose electrons may hold the barrier up", "in its cell the two crystals have mixed, so the interface isn't abrupt: the barrier there is that of the mixed layer found, and not of the contact's own crystal and face, and the interface energy includes the heat of that reaction, as far as this thin cell and short search let it go", "the search could add or remove atoms at the chemical potentials given, as if from a reservoir, and the interface energy includes what that gained; had the two crystals been their only source, with pure elements left over or the alloy's proportions shifted, the same cells would give 0.49 J/m², or less if those elements reacted in turn", "along (001) this ordered alloy is a stack of pure planes, and the search tried only three of each face's four endings, so which parent compound's layer meets the contact, and a surplus of up to a plane, may come from that limit or from only a slight preference", "the calculated gap is 0.2 to 0.4 eV narrower than the measured one"]}, "run_times": ["structure search with the learned potential PET-MAD (142 atoms): 580 s on 16 vCPUs (AMD EPYC).", "r²SCAN relaxation in our DFT code (142 atoms): 438 s on 16 vCPUs (AMD EPYC).", "r²SCAN single point in our DFT code (142 atoms): 528 s on 60 vCPUs (AMD EPYC)."]}